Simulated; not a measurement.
{"formula": "Li3AsO4", "space_group": "Pmn2_1", "property": "Seebeck coefficient against doping and temperature", "of": {"carriers": "electrons"}, "method": {"name": "Boltzmann equation at a constant relaxation time, on r²SCAN's bands with spin–orbit coupling", "program": "The DFT code and BoltzTraP2 26.3.1", "known_error": "In our only tests with gaps over 1 eV in r²SCAN, on three oxides and TiCoSb, whose gaps reach 2.2 eV, it fell short of all 14 measured coefficients, typically by a third."}, "notes": ["BoltzTraP2 interpolated the bands from 113 k-points that symmetry leaves distinct, and misses further points near the edges by about 2 meV.", "Each mass is that of one parabolic band with as many electrons and the same conductivity or Seebeck coefficient.", "The values without an axis are for grains of all orientations side by side.", "While one sign of carrier conducts, the coefficient depends on how the relaxation time changes with energy, and not on its length. The second set of values has scattering in proportion to the density of states, which in doped crystals missed measurements by more, nearly always falling short, and sometimes had the wrong sign.", "The highest power factor is sought among the dopings of 10¹⁷ to 10²¹ per cm³ that give the coefficient the carriers' own sign, and leave the Fermi level within 0.5 eV of the gap.", "Doping only moves the Fermi level in the static crystal's bands, which is crude at 10²¹ per cm³. Phonon drag and polarons are left out, and whether the crystal can be so doped or so heated isn't calculated.", "The remaining notes are on the crystal's structure and ground state.", "The gap in r²SCAN is typically 20 to 30% too narrow, by our tests."], "caution": "Some of these results are doubtful; see the notes after them.", "structure": {"cell": {"a": 6.25, "b": 5.366, "c": 4.943}, "sites": [["Li", "2a", 0, 0.1655, 0], ["Li", "4b", 0.2478, 0.331, 0.4999], ["As", "2a", 0, 0.8296, 0.4924], ["O", "2a", 0, 0.1285, 0.602], ["O", "2a", 0, 0.8245, 0.1498], ["O", "4b", 0.2219, 0.6804, 0.6047]], "relaxed_in": "r²SCAN", "starting_structure": "a calculated one from the Materials Project"}, "values": {"net_doping_per_cm3": [1e+18, 1e+19, 1e+20, 1e+21], "seebeck_coefficient_microvolt_per_K": {"300 K": [-426, -233, -80, null], "600 K": [-516, -320, -142, null], "900 K": [-570, -373, -186, null]}, "seebeck_coefficient_with_scattering_by_density_of_states_microvolt_per_K": {"300 K": [-376, -188, -52, null], "600 K": [-466, -272, -101, null], "900 K": [-518, -322, -139, null]}, "seebeck_coefficient_by_axis_microvolt_per_K": {"a": {"300 K": [-426, -233, -80, null], "600 K": [-517, -321, -142, null], "900 K": [-571, -374, -187, null]}, "b": {"300 K": [-426, -233, -80, null], "600 K": [-516, -320, -141, null], "900 K": [-570, -372, -185, null]}, "c": {"300 K": [-426, -233, -80, null], "600 K": [-516, -320, -142, null], "900 K": [-570, -373, -186, null]}}, "conductivity_over_relaxation_time_1e18_per_ohm_m_s": {"300 K": [0.047, 0.46, 4.5, null], "600 K": [0.045, 0.45, 4.4, null], "900 K": [0.043, 0.43, 4.2, null]}, "conductivity_over_relaxation_time_by_axis_1e18_per_ohm_m_s": {"a": {"300 K": [0.047, 0.47, 4.5, null], "600 K": [0.046, 0.45, 4.4, null], "900 K": [0.044, 0.44, 4.3, null]}, "b": {"300 K": [0.045, 0.45, 4.3, null], "600 K": [0.043, 0.43, 4.2, null], "900 K": [0.042, 0.42, 4.0, null]}, "c": {"300 K": [0.048, 0.48, 4.6, null], "600 K": [0.046, 0.46, 4.5, null], "900 K": [0.044, 0.44, 4.3, null]}}, "fermi_level_above_the_conduction_band_bottom_eV": {"300 K": [-0.06, 0.0, 0.12, null], "600 K": [-0.18, -0.06, 0.11, null], "900 K": [-0.32, -0.14, 0.08, null]}, "conductivity_mass_in_electron_masses": {"300 K": [0.6, 0.61, 0.63, null], "600 K": [0.63, 0.63, 0.65, null], "900 K": [0.65, 0.65, 0.67, null]}, "seebeck_mass_in_electron_masses": {"300 K": [0.59, 0.59, 0.6, null], "600 K": [0.6, 0.6, 0.61, null], "900 K": [0.6, 0.61, 0.61, null]}, "highest_power_factor_over_relaxation_time_1e10_W_per_m_K2_s": {"300 K": 3.2, "600 K": 8.7, "900 K": 16}, "doping_at_that_power_factor_per_cm3": {"300 K": 4e+19, "600 K": 1e+20, "900 K": 2e+20}, "seebeck_coefficient_at_that_power_factor_microvolt_per_K": {"300 K": -129, "600 K": -134, "900 K": -138}, "gap_of_these_bands_eV": 5.24}, "ground_state": {"method": "r²SCAN", "program": "dft", "energy_above_hull_meV_per_atom": 0, "magnetic_order": "none"}, "notes_on_the_results": {"notes": ["The bands have a gap of 5.24 eV, against a gap of 5.24 eV without spin–orbit coupling.", "Within 0.3 eV of their bottom, the conduction bands have minima at Γ (one valley).", "A null Seebeck coefficient at one doping is where the Fermi level would lie over 0.5 eV beyond the gap, which wasn't calculated."]}, "run_times": {"this_property": ["r²SCAN+SOC single point with band energies, 3 runs (16 atoms, 72 k-points): from 16 s (bands at 21 k-points) to 32 s (bands at 78 k-points) on 16 vCPUs, summing to 69 s.", "BoltzTraP2, band interpolation and Boltzmann transport (16 atoms, 28 bands, 113 irreducible k-points): 10 s on 4 vCPUs (Intel Xeon).", "BoltzTraP2, band interpolation and search for valleys (16 atoms, 28 bands, 113 irreducible k-points): 4 s on 4 vCPUs (Intel Xeon).", "Together these used 19 vCPU-minutes."]}}